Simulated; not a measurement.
{"formula": "Ti2GeN", "space_group": "P6_3/mmc", "property": "plasma frequency and Fermi velocity", "method": {"name": "r²SCAN", "program": "The DFT code and BoltzTraP2 26.3.1", "known_error": "In our tests on 28 metals, its plasma frequencies missed the measured ones by 13% in the median and were mostly too high, most of all in the magnets Fe and FeSn, at 1.7 and 2.6 times the measured."}, "notes": ["BoltzTraP2 interpolated the bands from 364 irreducible k-points. The sums over the Fermi surface are at 300 K, without spin–orbit coupling. The plasma frequency is Drude's, unscreened. All electrons are taken to have one mean free path λ, which isn't calculated. Correlations that make electrons heavier are left out."], "values": {"plasma_frequency_eV": 5.19, "rms_fermi_velocity_1e5_m_per_s": 5.16, "resistivity_times_mean_free_path_1e-16_ohm_m2": 10.4, "lowest_plasma_frequency_eV": 3.42, "highest_plasma_frequency_eV": 5.87, "resistivity_times_mean_free_path_along_best_axis_1e-16_ohm_m2": 8.4, "resistivity_times_mean_free_path_along_worst_axis_1e-16_ohm_m2": 19.8}, "structure": {"cell": {"a": 3.025, "c": 12.86}, "sites": [["Ti", "4f", "1/3", "2/3", 0.5895], ["Ge", "2c", "1/3", "2/3", 0.25], ["N", "2a", 0, 0, 0]], "relaxed_in": "r²SCAN", "starting_structure": "a calculated one from the Alexandria database"}, "ground_state": {"method": "r²SCAN", "program": "dft", "energy_above_hull_meV_per_atom": 24, "magnetic_order": "none"}, "notes_on_the_results": {"notes": ["The plasma frequency is 5.87 eV in the ab plane and 3.42 along c, with a root mean square of 5.19. On their own k-mesh, these sums have 0.49 states per eV and atom at the Fermi level.", "The resistivity times λ is 8.40 × 10⁻¹⁶ Ω m² in the ab plane and 19.8 along c, with a harmonic mean of 10.4."]}, "run_times": {"this_property": ["r²SCAN single point with band energies, 2 runs (8 atoms, 507 k-points): 9 s (bands at 81 k-points) and 14 s (bands at 156 k-points) on 4 vCPUs (AMD EPYC).", "r²SCAN single point with band energies, 3 runs (8 atoms, 507 k-points): from 7 s (bands at 364 k-points) to 8 s (bands at 320 k-points) on 16 vCPUs (AMD EPYC), summing to 22 s.", "BoltzTraP2, band interpolation and Boltzmann transport, 3 runs (8 atoms, 8 bands): from 9 s (156 irreducible k-points) to 14 s (364 irreducible k-points) on 4 vCPUs (AMD EPYC), summing to 35 s.", "Together these used 9.7 vCPU-minutes."]}}